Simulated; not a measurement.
{"formula": "Sb11S18", "space_group": "P1", "property": "orbital make-up of the electronic states", "method": {"name": "r²SCAN+rVV10, with Löwdin's projections of the states", "program": "our DFT code", "known_error": "In our tests on 61 crystals, our DFT code and VASP agreed within 0.05 eV on a centre and 1 point on a share nine times in ten, but another choice of orbitals often changes a share by 10 to 60% of itself, and typically moves a centre by 0.1 eV, or by 0.3 for an early metal's d and 0.7 for a metal's p."}, "notes": ["Our DFT code projects the states on free atoms' orbitals, made orthogonal by Löwdin's method, and our own script averages over energy, so counts and shares are approximate.", "A shell's centre is the mean energy of the middle 80% of its filled states, over all its element's atoms, and its marks are the means around their 10% and 90% points. Its count includes its share of the bonds, so a formally empty shell has one too.", "Energies are from the Fermi level, and states are counted down to −17 eV. A shell may have gaps between its marks, so its centre is a mean and needn't be a level. Weight in a distant band can pull a mark far out, and the centre too.", "Densities of states are of both spins, and are converged to about 5%, except beside narrow peaks and in dips. Those at the Fermi level are averaged over about 0.1 eV, so beside a steep edge they take in its tail.", "The rest of the states lies in shells that aren't named, such as most elements' outer s, or in no orbital, as between the atoms.", "These states are calculated without spin–orbit coupling, which would split Sb 5p."], "caution": "The crystal's structure or ground state is in some doubt; see the notes after the results.", "values": {"filled_shells": {"Sb 5s": {"electrons_per_atom": 1.8, "centre_eV": -8.62, "lower_mark_eV": -14.1, "upper_mark_eV": -1.4}, "Sb 5p": {"electrons_per_atom": 2.4, "centre_eV": null, "lower_mark_eV": null, "upper_mark_eV": -1.8}, "S 3p": {"electrons_per_atom": 4.6, "centre_eV": -2.84, "lower_mark_eV": -6.3, "upper_mark_eV": -0.9}}, "states_at_the_fermi_level_per_eV_per_atom": 0.2, "mean_states_per_eV_per_atom_in_ranges_from_the_fermi_level": {"−1.5 to 0 eV": 0.55, "−0.3 to 0 eV": 0.28, "0 to 0.3 eV": 0.12, "0 to 1.5 eV": 0.082}, "shares_at_the_fermi_level_percent": {"S 3p": 67, "Sb 5s": 20, "Sb 5p": 10, "the rest": 4}, "states_at_the_fermi_level_per_eV_per_atom_of_its_element": {"Sb 5s": 0.1, "Sb 5p": 0.049, "S 3p": 0.21}}, "structure": {"cell": {"a": 6.641, "b": 7.937, "c": 15.175, "alpha": 75.84, "beta": 80.99, "gamma": 72.31}, "sites": [["Sb", "1a", 0, 0, 0], ["Sb", "1a", -0.0117, 0.7154, 0.2305], ["Sb", "1a", 0.0585, 0.1747, 0.1994], ["Sb", "1a", 0.1791, 0.3671, 0.6889], ["Sb", "1a", 0.1861, 0.8898, 0.6675], ["Sb", "1a", 0.3723, 0.2019, 0.4107], ["Sb", "1a", 0.6087, 0.9483, 0.8194], ["Sb", "1a", 0.6215, 0.473, 0.8041], ["Sb", "1a", 0.7425, 0.7859, 0.5426], ["Sb", "1a", 0.7582, 0.3037, 0.5331], ["Sb", "1a", 0.9584, 0.5199, 0.9929], ["S", "1a", 0.1877, 0.8828, 0.2944], ["S", "1a", 0.2073, 0.6947, 0.0844], ["S", "1a", 0.244, 0.1711, 0.0534], ["S", "1a", 0.2981, 0.3174, 0.248], ["S", "1a", 0.3376, 0.2508, 0.8427], ["S", "1a", 0.3422, 0.7741, 0.8431], ["S", "1a", 0.4512, 0.0751, 0.6202], ["S", "1a", 0.446, 0.6193, 0.6076], ["S", "1a", 0.6408, 0.3778, 0.3777], ["S", "1a", 0.617, 0.9046, 0.3906], ["S", "1a", 0.6826, 0.8459, 0.9839], ["S", "1a", 0.6889, 0.3702, 0.9665], ["S", "1a", 0.7822, 0.031, 0.151], ["S", "1a", 0.7885, 0.4664, 0.1542], ["S", "1a", 0.9181, 0.6427, 0.7531], ["S", "1a", 0.9167, 0.1863, 0.7373], ["S", "1a", 1.0046, 0.5029, 0.4931], ["S", "1a", 1.0288, 1.012, 0.5072]], "relaxed_in": "r²SCAN+rVV10", "starting_structure": "a calculated one from the Alexandria database"}, "ground_state": {"method": "r²SCAN+rVV10", "program": "our DFT code", "energy_above_hull_meV_per_atom": 84, "magnetic_order": "none"}, "notes_on_the_results": {"notes": ["Part of Sb 5p lies far down, among the s bands, which pull its lower mark down to −13.0 eV, and can pull its centre too, which comes out at −4.91 eV, so neither is given as a value.", "Within 1.5 eV of the Fermi level the density of states, per eV and atom and averaged over about 0.1 eV, is highest (0.79) at the lower end of that range. Unaveraged, it is under 0.002, as in a gap or a very light band, from about +0.83 to +1.23 eV.", "The remaining notes are on the crystal's structure and ground state.", "The crystal's relaxation moved far from the starting structure.", "The ground state's Fermi level lies about 0.8 eV below a gap of about 0.5 eV, with 3 holes between them for every 29 atoms."]}, "run_times": {"this_property": ["Our DFT code, r²SCAN+rVV10 single point with density of states (29 atoms, 90 k-points, 495-point k-mesh for the density of states): 12 min on 16 vCPUs (AMD EPYC)."]}}